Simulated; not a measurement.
{"series": "Selective deposition: a molecule's loss from a layer of SiMe₂(NMe₂)₂ [bis(dimethylamino)dimethylsilane] on amorphous TiO₂ with 4.1 OH per nm², by each co-reactant", "what_changes": "the co-reactant", "about": "These values are gathered from the members' own records, and the series may have further members that aren't given here. A pair of members is compared in the methods that have both. The methods disagree on it if two put it in opposite orders, each by more than any stated margin, and it's otherwise too close to tell if one is within that margin. Signs are counted likewise. A percentage is null where the mean size is within the margin. Agreement between methods doesn't show that they're right.", "quantities": [{"quantity": "the energy of the fastest reaction's top, from the reactants, in eV", "methods_and_checks": ["Each member is the first loss from one small, full layer, of a molecule from its better-held half (or of the nearest pairs, for a disulfide). A molecule's going back as it came is left out of the losses by heat. Which sorts were searched depends on what lies near those molecules, such as a proton of the face's, so a difference between members may be their packings' doing. A lower path, or another reaction altogether, may exist. Plane-wave PAW DFT on slabs in the DFT code. Learned potentials proposed the structures, r²SCAN+rVV10 converged them, and any other method is a single point on those. Energies have no zero-point terms. The fastest of the searched reactions is taken for each member, by transition-state theory at 250 °C and 10 Pa, so its sort can change along the series. No rate can exceed the gas's collisions with a site. A star marks what is bound to the surface, and an amorphous face is one small patch, whose sites may not be typical. A product can fall back until its by-product leaves, or until a further step uses it up, which is assumed to take a second. An H atom that splits off an arriving molecule on a metal is assumed not to return. This method's transition states missed our check against measurements: r²SCAN+rVV10 put 18 of 19, mostly of small molecules on silicon and metals, lower against the gas than experiments do, and was off by 0.38 eV on average (76% of their mean size, or 3.7 decades in a rate at 250 °C), and rev-vdW-DF2 by 0.30 eV (59%). A second check judged r²SCAN+rVV10's mean errors by pass marks that we fixed beforehand. Its measurements are mostly of small molecules, and its desorptions mostly of weakly bound ones, near 200 K. The 55 free-energy barriers to desorption from metals were 22% off, mostly too high, which passes, but is no better than guessing one value for all (rev-vdW-DF2 was 30% off, mostly too low, and misses). Without Au and Ag r²SCAN+rVV10's error is 32%, which would miss. The 31 on bare oxides and graphite were 18% off, which passes (rev-vdW-DF2 was 29% off, and misses). The 20 prefactors of desorption were 1.5 decades off, mostly too high, which only just passes, but is no better than guessing one value for all. The 16 free-energy barriers to a first reaction on metals were 26% off, mostly too low, which misses (rev-vdW-DF2 was 26% off, mostly too low, and misses). The 14 free-energy barriers to a layer's decomposition on metals were 51% off, mostly too high, which misses, and is no better than guessing one value for all (rev-vdW-DF2 was 50% off, and misses). The worst was four times too high, in a perfect layer that left its fragments no free site, and 3 more layers gave no value. The 10 chances that a precursor reacts at a collision were 4.2 decades off, too high in 8, which misses, and is no better than guessing one value for all (rev-vdW-DF2 was 4.0 decades off, too high in 8, and misses). About half of those references are our estimates from the dose that saturates a face, whereas the calculation is for its best site. The 12 chances that H₂ or CH₄ reacts at a collision with a metal were 1.6 decades off, too high in 12, which passes (rev-vdW-DF2 was 1.0 decades off, too high in 10, and passes). The 43 full layers' densities were 27% off, which misses. On metals the outcome was right for 42 of 43 molecules that react on heating, and 18 of 27 that leave whole, which misses. Another 5 of its slowest cases hadn't ended. No rate was checked for a precursor of Mo, Ru or Hf, on a native oxide, or for any precursor on a layer. These are calculated steps on ideal slabs, and no forecast of whether or where a film grows, even where the methods agree. A rule that we built on such steps called 22 of 50 published cases of selective deposition rightly (44%), where always saying “no selectivity” gets 25."], "members": [{"member": "H₂ [hydrogen]", "note": "C₄H₁₂NOSi* + H₂ → C₄H₁₃NOSi + H*. In r²SCAN+rVV10 its products lie 0.94 eV above that top, which can matter more to its rate. The layer is crowded, in that its weakest molecule gains 0.3 eV less than a lone one in r²SCAN+rVV10. Any one molecule's loss can relieve that, so a fast loss may only thin the layer.", "r²SCAN+rVV10": 1.64, "rev-vdW-DF2": 1.68, "optB88-vdW": 1.73, "HSE06-D3(BJ)": 1.65}, {"member": "H₂O [water]", "note": "C₄H₁₂NOSi* + H₂O → C₄H₁₃NOSi + OH*. A stretch of its way has no located saddle, and a higher one may lie there. In r²SCAN+rVV10 its products lie 0.71 eV above that top, which can matter more to its rate. The layer is crowded, in that its weakest molecule gains 0.3 eV less than a lone one in r²SCAN+rVV10. Any one molecule's loss can relieve that, so a fast loss may only thin the layer. ", "r²SCAN+rVV10": 0.35, "rev-vdW-DF2": 0.47, "optB88-vdW": 0.47, "HSE06-D3(BJ)": 0.61}], "agreement": {"margin": 0.03, "all methods": {"on_each_member's_sign": {"agree": 2, "disagree": 0}, "on_each_pair's_order": {"agree": 1, "disagree": 0}}, "rev-vdW-DF2 against r²SCAN+rVV10": {"on_each_member's_sign": {"agree": 2, "disagree": 0}, "on_each_pair's_order": {"agree": 1, "disagree": 0}, "mean_difference": 0.08, "mean_absolute_difference_as_percent_of_the_mean_size": 8.0, "mean_absolute_difference_in_changes_between_members_as_percent_of_their_mean_size": 6.2}, "optB88-vdW against r²SCAN+rVV10": {"on_each_member's_sign": {"agree": 2, "disagree": 0}, "on_each_pair's_order": {"agree": 1, "disagree": 0}, "mean_difference": 0.105, "mean_absolute_difference_as_percent_of_the_mean_size": 10.6, "mean_absolute_difference_in_changes_between_members_as_percent_of_their_mean_size": 2.3}, "HSE06-D3(BJ) against r²SCAN+rVV10": {"on_each_member's_sign": {"agree": 2, "disagree": 0}, "on_each_pair's_order": {"agree": 1, "disagree": 0}, "mean_difference": 0.135, "mean_absolute_difference_as_percent_of_the_mean_size": 13.6, "mean_absolute_difference_in_changes_between_members_as_percent_of_their_mean_size": 19.4}}}, {"quantity": "the fastest reaction's barrier from the bound molecule, in eV", "methods_and_checks": ["Each member is the first loss from one small, full layer, of a molecule from its better-held half (or of the nearest pairs, for a disulfide). A molecule's going back as it came is left out of the losses by heat. Which sorts were searched depends on what lies near those molecules, such as a proton of the face's, so a difference between members may be their packings' doing. A lower path, or another reaction altogether, may exist. Plane-wave PAW DFT on slabs in the DFT code. Learned potentials proposed the structures, r²SCAN+rVV10 converged them, and any other method is a single point on those. Energies have no zero-point terms. The fastest of the searched reactions is taken for each member, by transition-state theory at 250 °C and 10 Pa, so its sort can change along the series. No rate can exceed the gas's collisions with a site. A star marks what is bound to the surface, and an amorphous face is one small patch, whose sites may not be typical. A product can fall back until its by-product leaves, or until a further step uses it up, which is assumed to take a second. An H atom that splits off an arriving molecule on a metal is assumed not to return. This method's transition states missed our check against measurements: r²SCAN+rVV10 put 18 of 19, mostly of small molecules on silicon and metals, lower against the gas than experiments do, and was off by 0.38 eV on average (76% of their mean size, or 3.7 decades in a rate at 250 °C), and rev-vdW-DF2 by 0.30 eV (59%). A second check judged r²SCAN+rVV10's mean errors by pass marks that we fixed beforehand. Its measurements are mostly of small molecules, and its desorptions mostly of weakly bound ones, near 200 K. The 55 free-energy barriers to desorption from metals were 22% off, mostly too high, which passes, but is no better than guessing one value for all (rev-vdW-DF2 was 30% off, mostly too low, and misses). Without Au and Ag r²SCAN+rVV10's error is 32%, which would miss. The 31 on bare oxides and graphite were 18% off, which passes (rev-vdW-DF2 was 29% off, and misses). The 20 prefactors of desorption were 1.5 decades off, mostly too high, which only just passes, but is no better than guessing one value for all. The 16 free-energy barriers to a first reaction on metals were 26% off, mostly too low, which misses (rev-vdW-DF2 was 26% off, mostly too low, and misses). The 14 free-energy barriers to a layer's decomposition on metals were 51% off, mostly too high, which misses, and is no better than guessing one value for all (rev-vdW-DF2 was 50% off, and misses). The worst was four times too high, in a perfect layer that left its fragments no free site, and 3 more layers gave no value. The 10 chances that a precursor reacts at a collision were 4.2 decades off, too high in 8, which misses, and is no better than guessing one value for all (rev-vdW-DF2 was 4.0 decades off, too high in 8, and misses). About half of those references are our estimates from the dose that saturates a face, whereas the calculation is for its best site. The 12 chances that H₂ or CH₄ reacts at a collision with a metal were 1.6 decades off, too high in 12, which passes (rev-vdW-DF2 was 1.0 decades off, too high in 10, and passes). The 43 full layers' densities were 27% off, which misses. On metals the outcome was right for 42 of 43 molecules that react on heating, and 18 of 27 that leave whole, which misses. Another 5 of its slowest cases hadn't ended. No rate was checked for a precursor of Mo, Ru or Hf, on a native oxide, or for any precursor on a layer. These are calculated steps on ideal slabs, and no forecast of whether or where a film grows, even where the methods agree. A rule that we built on such steps called 22 of 50 published cases of selective deposition rightly (44%), where always saying “no selectivity” gets 25."], "members": [{"member": "H₂ [hydrogen]", "note": "C₄H₁₂NOSi* + H₂ → C₄H₁₃NOSi + H*. In r²SCAN+rVV10 its products lie 0.94 eV above that top, which can matter more to its rate. The layer is crowded, in that its weakest molecule gains 0.3 eV less than a lone one in r²SCAN+rVV10. Any one molecule's loss can relieve that, so a fast loss may only thin the layer.", "r²SCAN+rVV10": 1.71, "rev-vdW-DF2": 1.73, "optB88-vdW": 1.82, "HSE06-D3(BJ)": 1.74}, {"member": "H₂O [water]", "note": "C₄H₁₂NOSi* + H₂O → C₄H₁₃NOSi + OH*. A stretch of its way has no located saddle, and a higher one may lie there. In r²SCAN+rVV10 its products lie 0.71 eV above that top, which can matter more to its rate. The layer is crowded, in that its weakest molecule gains 0.3 eV less than a lone one in r²SCAN+rVV10. Any one molecule's loss can relieve that, so a fast loss may only thin the layer. ", "r²SCAN+rVV10": 1.15, "rev-vdW-DF2": 1.09, "optB88-vdW": 1.14, "HSE06-D3(BJ)": 1.27}], "agreement": {"margin": 0.03, "all methods": {"on_each_member's_sign": {"agree": 2, "disagree": 0}, "on_each_pair's_order": {"agree": 1, "disagree": 0}}, "rev-vdW-DF2 against r²SCAN+rVV10": {"on_each_member's_sign": {"agree": 2, "disagree": 0}, "on_each_pair's_order": {"agree": 1, "disagree": 0}, "mean_difference": -0.02, "mean_absolute_difference_as_percent_of_the_mean_size": 2.8, "mean_absolute_difference_in_changes_between_members_as_percent_of_their_mean_size": 14.3}, "optB88-vdW against r²SCAN+rVV10": {"on_each_member's_sign": {"agree": 2, "disagree": 0}, "on_each_pair's_order": {"agree": 1, "disagree": 0}, "mean_difference": 0.05, "mean_absolute_difference_as_percent_of_the_mean_size": 4.2, "mean_absolute_difference_in_changes_between_members_as_percent_of_their_mean_size": 21.4}, "HSE06-D3(BJ) against r²SCAN+rVV10": {"on_each_member's_sign": {"agree": 2, "disagree": 0}, "on_each_pair's_order": {"agree": 1, "disagree": 0}, "mean_difference": 0.075, "mean_absolute_difference_as_percent_of_the_mean_size": 5.2, "mean_absolute_difference_in_changes_between_members_as_percent_of_their_mean_size": 16.1}}}, {"quantity": "the fastest reaction's effective free-energy barrier G at 250 °C and 10 Pa, in eV, such that its rate for a site is (kT/h) exp(−G/kT)", "methods_and_checks": ["Each member is the first loss from one small, full layer, of a molecule from its better-held half (or of the nearest pairs, for a disulfide). A molecule's going back as it came is left out of the losses by heat. Which sorts were searched depends on what lies near those molecules, such as a proton of the face's, so a difference between members may be their packings' doing. A lower path, or another reaction altogether, may exist. Plane-wave PAW DFT on slabs in the DFT code. Learned potentials proposed the structures, r²SCAN+rVV10 converged them, and any other method is a single point on those. Energies have no zero-point terms. The fastest of the searched reactions is taken for each member, by transition-state theory at 250 °C and 10 Pa, so its sort can change along the series. No rate can exceed the gas's collisions with a site. A star marks what is bound to the surface, and an amorphous face is one small patch, whose sites may not be typical. A product can fall back until its by-product leaves, or until a further step uses it up, which is assumed to take a second. An H atom that splits off an arriving molecule on a metal is assumed not to return. This method's transition states missed our check against measurements: r²SCAN+rVV10 put 18 of 19, mostly of small molecules on silicon and metals, lower against the gas than experiments do, and was off by 0.38 eV on average (76% of their mean size, or 3.7 decades in a rate at 250 °C), and rev-vdW-DF2 by 0.30 eV (59%). A second check judged r²SCAN+rVV10's mean errors by pass marks that we fixed beforehand. Its measurements are mostly of small molecules, and its desorptions mostly of weakly bound ones, near 200 K. The 55 free-energy barriers to desorption from metals were 22% off, mostly too high, which passes, but is no better than guessing one value for all (rev-vdW-DF2 was 30% off, mostly too low, and misses). Without Au and Ag r²SCAN+rVV10's error is 32%, which would miss. The 31 on bare oxides and graphite were 18% off, which passes (rev-vdW-DF2 was 29% off, and misses). The 20 prefactors of desorption were 1.5 decades off, mostly too high, which only just passes, but is no better than guessing one value for all. The 16 free-energy barriers to a first reaction on metals were 26% off, mostly too low, which misses (rev-vdW-DF2 was 26% off, mostly too low, and misses). The 14 free-energy barriers to a layer's decomposition on metals were 51% off, mostly too high, which misses, and is no better than guessing one value for all (rev-vdW-DF2 was 50% off, and misses). The worst was four times too high, in a perfect layer that left its fragments no free site, and 3 more layers gave no value. The 10 chances that a precursor reacts at a collision were 4.2 decades off, too high in 8, which misses, and is no better than guessing one value for all (rev-vdW-DF2 was 4.0 decades off, too high in 8, and misses). About half of those references are our estimates from the dose that saturates a face, whereas the calculation is for its best site. The 12 chances that H₂ or CH₄ reacts at a collision with a metal were 1.6 decades off, too high in 12, which passes (rev-vdW-DF2 was 1.0 decades off, too high in 10, and passes). The 43 full layers' densities were 27% off, which misses. On metals the outcome was right for 42 of 43 molecules that react on heating, and 18 of 27 that leave whole, which misses. Another 5 of its slowest cases hadn't ended. No rate was checked for a precursor of Mo, Ru or Hf, on a native oxide, or for any precursor on a layer. These are calculated steps on ideal slabs, and no forecast of whether or where a film grows, even where the methods agree. A rule that we built on such steps called 22 of 50 published cases of selective deposition rightly (44%), where always saying “no selectivity” gets 25."], "members": [{"member": "H₂ [hydrogen]", "note": "C₄H₁₂NOSi* + H₂ → C₄H₁₃NOSi + H*. In r²SCAN+rVV10 its products lie 0.94 eV above that top, which can matter more to its rate. In r²SCAN+rVV10 that rate is 10^-15.6 s⁻¹. The layer is crowded, in that its weakest molecule gains 0.3 eV less than a lone one in r²SCAN+rVV10. Any one molecule's loss can relieve that, so a fast loss may only thin the layer.", "r²SCAN+rVV10": 2.97, "rev-vdW-DF2": 2.83, "optB88-vdW": 3.15, "HSE06-D3(BJ)": 2.93}, {"member": "H₂O [water]", "note": "C₄H₁₂NOSi* + H₂O → C₄H₁₃NOSi + OH*. A stretch of its way has no located saddle, and a higher one may lie there. In r²SCAN+rVV10 its products lie 0.71 eV above that top, which can matter more to its rate. In r²SCAN+rVV10 that rate is 10^-3.0 s⁻¹. The layer is crowded, in that its weakest molecule gains 0.3 eV less than a lone one in r²SCAN+rVV10. Any one molecule's loss can relieve that, so a fast loss may only thin the layer. ", "r²SCAN+rVV10": 1.66, "rev-vdW-DF2": 1.79, "optB88-vdW": 1.79, "HSE06-D3(BJ)": 1.92}], "agreement": {"margin": 0.05, "all methods": {"on_each_member's_sign": {"agree": 2, "disagree": 0}, "on_each_pair's_order": {"agree": 1, "disagree": 0}}, "rev-vdW-DF2 against r²SCAN+rVV10": {"on_each_member's_sign": {"agree": 2, "disagree": 0}, "on_each_pair's_order": {"agree": 1, "disagree": 0}, "mean_difference": -0.005, "mean_absolute_difference_as_percent_of_the_mean_size": 5.8, "mean_absolute_difference_in_changes_between_members_as_percent_of_their_mean_size": 20.6}, "optB88-vdW against r²SCAN+rVV10": {"on_each_member's_sign": {"agree": 2, "disagree": 0}, "on_each_pair's_order": {"agree": 1, "disagree": 0}, "mean_difference": 0.155, "mean_absolute_difference_as_percent_of_the_mean_size": 6.7, "mean_absolute_difference_in_changes_between_members_as_percent_of_their_mean_size": 3.8}, "HSE06-D3(BJ) against r²SCAN+rVV10": {"on_each_member's_sign": {"agree": 2, "disagree": 0}, "on_each_pair's_order": {"agree": 1, "disagree": 0}, "mean_difference": 0.11, "mean_absolute_difference_as_percent_of_the_mean_size": 6.5, "mean_absolute_difference_in_changes_between_members_as_percent_of_their_mean_size": 22.9}}}]}